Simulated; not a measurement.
{"formula": "ZrHTeI", "space_group": "R3m", "property": "one free layer's structure and bands, and the energy to peel it off the crystal", "method": {"name": "r²SCAN+rVV10", "program": "dft", "known_error": "In our tests its exfoliation energies lay within the wide scatter of measurements for three crystals and 35% under the one measurement for a fourth, the gaps of 11 monolayers were on average a fifth narrower than tunnelling spectra give on a substrate (which itself narrows them), and the ionisation energies of three dichalcogenides were within 0.15 eV of the usual values on a substrate, so that with the narrow gaps their affinities came out 0.4 to 0.6 eV too large, while wide-gap BN's ionisation energy was 1.5 eV too small."}, "notes": ["A layer's two faces differ, and the crystal's layers all point one way, so the free layer's energy includes that of the field across it, which the crystal lacks.", "Here k is in the reciprocal vectors of the layer's cell.", "The layer is polar, so its ionisation energies and affinities are for its lower face and then its upper one, by the heights in its structure.", "The layer's values leave out spin–orbit coupling, which can narrow a gap by several tenths of an eV, and move its edges, where they have Te or I states.", "The shortest contact between the crystal's layers is Te–I.", "The layer was relaxed with about 14 Å of vacuum between its images, keeping its symmetry, and wasn't tested for distortions or unstable vibrations. Its cell is converged to about 0.3% by its stress, with any steps made between relaxations in fixed cells.", "The space group and the ground state are the bulk crystal's, as are the sizes of the errors in the later notes, though their warnings about the method hold for the layer too.", "The remaining notes are on the crystal's structure and ground state.", "The gap in r²SCAN+rVV10 is typically 20 to 30% too narrow, by our tests.", "With spin–orbit coupling a gap in r²SCAN+rVV10 is usually too narrow, so it needn't be nearer the real one than the gap without."], "caution": "Some of these results are doubtful; see the notes after them.", "values": {"exfoliation_energy_meV_per_Å2": 21.5, "exfoliation_energy_meV_per_atom": 66, "layer_band_gap_eV": 1.84, "layer_gap_is_direct": false, "layer_least_direct_gap_eV": 2.0, "layer_valence_top_at": "a point near k = (0.07, 0.06)", "layer_conduction_bottom_at": "a point 0.4 of the way from Γ to K", "layer_ionisation_energy_eV": [5.84, 4.6], "layer_electron_affinity_eV": [4.0, 2.76], "layer_step_in_vacuum_level_eV": 1.24, "layer_magnetic_order": "none", "layer_thickness_between_outermost_nuclei_Å": 4.03, "layer_strain_when_freed_percent": 0.0, "layer_spacing_in_the_crystal_Å": 7.48, "shortest_contact_between_layers_Å": 4.1}, "structure": {"free_layer": {"layer_group_in_its_standard_setting": "p3m1", "cell": {"a": 3.769, "b": 3.769, "gamma": 120.0}, "columns": ["element", "x", "y", "height_Å"], "atoms": [["Zr", 0.3333, 0.6667, -0.088], ["H", 0.6667, 0.3333, -0.019], ["Te", 0.0, 0.0, -2.013], ["I", 0.0, 0.0, 2.013]], "relaxed_in": "r²SCAN+rVV10"}, "bulk_crystal": {"cell": {"a": 3.769, "c": 22.45}, "sites": [["Zr", "3a", 0, 0, 0], ["H", "3a", 0, 0, 0.3356], ["Te", "3a", 0, 0, 0.5807], ["I", "3a", 0, 0, 0.7593]], "relaxed_in": "r²SCAN+rVV10", "starting_structure": "a calculated one from the Alexandria database"}}, "ground_state": {"method": "r²SCAN+rVV10", "program": "dft", "energy_above_hull_meV_per_atom": 0, "magnetic_order": "none"}, "notes_on_the_results": {"notes": ["Where the edges lie is less sure than the gap, since other valleys may come close.", "The layer's gap in HSE06 isn't given, since that is set up only for a layer with a gap of its own whose two faces' vacuum levels differ by under 0.5 eV.", "In the DFT code's r²SCAN+rVV10, with no dipole correction, the layer's gap is 1.65 eV with spin–orbit coupling and 1.85 eV without. Without the dipole correction, the field of the layer's images can move both these results, so neither can be set against the 1.84 eV that it has with that correction.", "The gap with spin–orbit coupling isn't given as a value, since its run lacks a dipole correction."]}, "run_times": {"this_property": ["r²SCAN+rVV10 single point, 7 runs (4 atoms): from 4 s (36 k-points, cell with vacuum) to 8 s (144 k-points) on 4 vCPUs (AMD EPYC), summing to 40 s.", "r²SCAN+rVV10 relaxation in a fixed cell, 2 runs (4 atoms): 10 s (36 k-points, cell with vacuum, 5 steps) and 10 s (144 k-points, 4 steps) on 4 vCPUs (AMD EPYC).", "r²SCAN+rVV10 single point with band energies, 6 runs (4 atoms, 36 k-points, cell with vacuum): from 6 s (bands at 15 k-points) to 12 s (bands at 40 k-points) on 4 vCPUs (AMD EPYC), summing to 50 s.", "r²SCAN+rVV10+SOC single point with band energies (4 atoms, 36 k-points, bands at 10 k-points, cell with vacuum): 11 s on 4 vCPUs (AMD EPYC).", "r²SCAN+rVV10+SOC single point with band energies (4 atoms, 36 k-points, with a search for the band edges over many further k-points, cell with vacuum): 9 s on 16 vCPUs (AMD EPYC).", "Together these used 10 vCPU-minutes."]}}